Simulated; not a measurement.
{"material": "R-3c LaAlO₃(01-12), distorted by relaxation, on Pnma SrRuO₃(010)", "what": "A dielectric film's permittivity, and the inverse capacitance of its ideal interface, calculated in r²SCAN+rVV10", "check_against_measurements": "The interface capacitance from this method failed its check against measurements, so it is only an ideal, abrupt interface's and shouldn't be taken for a real device's. On six measured capacitors it did worse than guessing, being about 60 m²/F too low for two of amorphous Al₂O₃, for which sapphire stood in, and from 7 too low to 9 too high for the others. The permittivities were far better than guessing, but also missed the bars that were set beforehand: the static one through a few crystals with soft modes, and the electronic one narrowly.", "cell": {"method": "Both lattices are from r²SCAN+rVV10 in VASP, and the electrode is strained to fit the film. This is the pair's smallest fit, whose faces needn't be those that would grow. The learned potential PET-MAD, with D3's dispersion, relaxed 32 placings and chose the endings and how the two lie. The potential has no spin, so it held the electrode rigid, with stand-ins for any Fe or Co. r²SCAN+rVV10 in our DFT code then relaxed the stack to 0.01 eV/Å, within any symmetry that it nearly had, and with the electrode's last 3 Å held where that potential left it. In DFT the electrode started as a ferromagnet. It wasn't searched for unstable modes, and nothing tests whether the two would react.", "film": {"bulk_lattice_lengths_A": [5.35, 5.35, 13.066], "atoms": 60, "thickness_between_outer_atoms_A": 22.7, "plane_at_the_interface_before_relaxing": "1 La and 1 O"}, "electrode": {"bulk_lattice_lengths_A": [5.531, 7.848, 5.568], "atoms": 30, "thickness_between_outer_atoms_A": 10.4, "plane_at_the_interface_before_relaxing": "4 O and 2 Ru", "strain_in_the_plane": "−3.5% and −3.9%"}, "shortest_distance_across": "1.89 Å, from the electrode's Ru to the film's O"}, "warnings": ["Some of these results are doubtful; see the notes after them."], "definitions": "The permittivity is along the film's normal. For a film of thickness t, 1/C per area is t/(ε ε₀) plus this one interface's inverse capacitance, and a capacitor's other interface adds its own. t counts from where the film would begin if all its atoms had the density of its middle, and each Å by which that plane is moved into the film adds 11.29/ε m²/F. A negative value only means that the film acts thinner than t. The added oxide thickness is the same quantity in Å of SiO₂. The electrode's imperfect screening is included. A small part of that, the Fermi level's rise within its bands, was worked out from its levels outside the program. Here t counts from 1.77 Å above the electrode's highest atom. Our DFT code's own output counts t from the input's dielectric_boundary, midway between the two sides, and lacks that small part, so it prints another value.", "with_relaxed_ions": {"method": "r²SCAN+rVV10, on 5×5 k-points with 0.15 eV of Gaussian smearing. A charged sheet over the film draws in 3×10¹² electrons per cm², and the values come from a straight line through the potential's change in the film. The ions relax in its field, at 0 K, with the film free along its normal and in shear but clamped in its plane. Constant forces cancel those that the first relaxation left.", "program": "Our DFT code (PAW, 500 eV)", "known_error": "The permittivity was a median of 4% from measurements at room temperature, on 39 crystals, but four of the five measured above 30 came out 18 to 110% too high. The inverse capacitance failed its check, and in trials on about 40 stacks a thicker film, a tighter relaxation or an electrode's finer k-mesh moved it by up to 0.8 m²/F, but for one that then fell into another structure.", "warnings": ["Some of these results are doubtful; see the notes after them."], "moment_of_the_cell_bohr_magnetons": 14.0, "errors_from_the_lines_bend_and_any_leak_alone": {"permittivity": 0.4, "inverse_capacitance_m2_per_F": 0.07}, "static_permittivity": 26.0, "inverse_interface_capacitance_m2_per_F": 1.7, "added_oxide_thickness_A": 0.6, "notes_on_the_results": {"warnings": ["The gate stack's results may be inaccurate because the permittivity varies by 1.4% near the middle of the film. Use a thicker film of one material."]}}, "with_frozen_ions": {"method": "r²SCAN+rVV10, on 5×5 k-points with 0.15 eV of Gaussian smearing. A charged sheet over the film draws in 3×10¹² electrons per cm², and the values come from a straight line through the potential's change in the film. The ions are frozen.", "program": "Our DFT code (PAW, 500 eV)", "known_error": "The permittivity was 5% too high on average, against 36 measured crystals. This inverse capacitance wasn't compared with measurements. A k-mesh twice as fine moved it by up to 0.3 m²/F on ten electrodes. VASP repeated it within 0.5 on five of the six stacks that had a value in both codes.", "moment_of_the_cell_bohr_magnetons": 14.0, "errors_from_the_lines_bend_and_any_leak_alone": {"permittivity": 0.01, "inverse_capacitance_m2_per_F": 0.1}, "electronic_permittivity": 4.42, "inverse_interface_capacitance_m2_per_F": 2.7, "added_oxide_thickness_A": 0.9}, "bulk_crystal": {"method": "The dielectric response of the film's bulk crystal in r²SCAN+rVV10, along the film's normal, at 0 K and in a fixed cell", "program": "our DFT code", "known_error": "Against measurements, the electronic value was 5% too high on average (41 crystals). The static one was a median of 5% off (43), but up to 60% too high where a mode is soft, and over three times too high in rutile.", "pressure_at_this_lattice_GPa": 0.5, "static_permittivity": 25.7, "electronic_permittivity": 4.44}, "structure": {"about": "As relaxed above. The first 60 atoms are the film's.", "cell_in_the_plane_A": [[5.339, 0.0], [0.0, 5.35]], "symbols": "La O O O Al Al O O La La O O O O Al Al O O La La O O O O Al Al O O La La O O O O Al Al O O La La O O O O Al Al O O La La O O O O Al Al O O La O Sr Sr O O O O Ru Ru O O Sr Sr O O O O Ru Ru O O Sr Sr O O O O Ru Ru O O", "positions_A": "2.67 5.23 40.60; 2.67 3.09 40.88; 4.00 1.29 39.12; 1.35 1.29 39.11; 2.67 2.67 39.10; 5.34 0.09 38.76; 1.33 4.13 38.82; 4.01 4.12 38.83; 5.34 2.76 37.15; 2.67 0.06 37.02; 5.33 0.27 36.99; 2.68 2.55 37.12; 1.33 4.05 35.32; 4.01 4.06 35.30; 5.34 0.06 35.14; 2.67 2.73 35.18; 4.00 1.40 35.02; 1.35 1.39 35.04; 2.67 0.06 33.27; 5.34 2.73 33.30; 2.66 2.92 33.28; 5.36 5.23 33.28; 3.99 1.38 31.53; 1.32 1.42 31.50; 2.67 2.74 31.39; 5.34 0.06 31.39; 1.36 4.09 31.25; 4.02 4.06 31.27; 5.34 2.74 29.50; 2.67 0.06 29.49; 5.32 0.24 29.50; 2.70 2.56 29.50; 1.31 4.04 27.75; 3.98 4.11 27.71; 5.35 0.06 27.61; 2.68 2.74 27.61; 4.04 1.43 27.47; 1.38 1.37 27.50; 2.68 0.07 25.70; 5.35 2.74 25.73; 2.65 2.90 25.72; 5.38 5.25 25.72; 3.99 1.37 23.96; 1.30 1.45 23.92; 2.68 2.75 23.85; 5.35 5.41 23.82; 1.39 4.13 23.69; 4.06 4.05 23.74; 5.36 2.74 21.97; 2.69 5.40 21.84; 5.32 0.20 21.90; 2.72 2.59 22.00; 1.33 4.01 20.14; 4.01 4.04 20.10; 0.02 0.09 20.00; 2.69 2.73 20.22; 4.04 1.50 19.92; 1.35 1.47 19.98; 5.35 2.75 18.33; 0.10 5.27 18.15; 0.17 2.80 6.00; 2.84 0.09 6.00; 2.71 2.49 6.00; 0.04 0.40 6.00; 1.55 4.28 7.81; 4.22 3.97 7.81; 0.05 0.11 8.04; 2.72 2.78 8.04; 3.90 1.29 8.28; 1.23 1.60 8.28; 5.29 2.76 10.07; 2.61 0.13 10.07; 2.71 3.00 10.08; 0.05 5.24 10.11; 1.10 1.73 11.99; 3.77 1.16 11.97; 2.73 2.78 12.11; 0.05 0.10 12.13; 4.36 3.82 12.23; 1.69 4.42 12.26; 0.16 2.81 14.18; 2.82 0.10 14.21; 2.76 2.63 14.07; 0.04 0.25 14.15; 1.64 4.35 16.06; 4.36 3.81 16.16; 0.06 0.10 16.27; 2.73 2.77 16.20; 3.79 1.18 16.39; 1.08 1.75 16.32"}, "notes_on_the_results": {"warnings": ["In the film's middle, bonds have changed by 0.04 Å rms and the spacing by +0.1%. So it is no longer quite the named crystal."]}, "run_times": ["structure search with the learned potential PET-MAD and D3 (90 atoms): 227 s on 16 vCPUs (Intel Xeon).", "r²SCAN+rVV10 relaxation of the stack in our DFT code (90 atoms): 720 s on 16 vCPUs (AMD EPYC).", "r²SCAN+rVV10 gating of the stack with frozen ions in our DFT code (90 atoms): 1,006 s on 16 vCPUs (AMD EPYC).", "r²SCAN+rVV10 gating of the stack with relaxed ions in our DFT code (90 atoms): 3,044 s on 32 vCPUs (AMD EPYC).", "r²SCAN+rVV10 dielectric response of the bulk crystal in our DFT code (10 atoms): 48 s on 16 vCPUs (AMD EPYC)."]}